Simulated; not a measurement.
{"formula": "K2TiSnO4", "space_group": "Pmmn", "property": "orbital make-up of the electronic states", "method": {"name": "r²SCAN, with Löwdin's projections of the states", "program": "our DFT code", "known_error": "In our tests on 61 crystals, our DFT code and VASP agreed within 0.05 eV on a centre and 1 point on a share nine times in ten, but another choice of orbitals often changes a share by 10 to 60% of itself, and typically moves a centre by 0.1 eV, or by 0.3 for an early metal's d and 0.7 for a metal's p."}, "notes": ["Our DFT code projects the states on free atoms' orbitals, made orthogonal by Löwdin's method, and our own script averages over energy, so counts and shares are approximate.", "A shell's centre is the mean energy of the middle 80% of its filled states, over all its element's atoms, and its marks are the means around their 10% and 90% points. Its count includes its share of the bonds, so a formally empty shell has one too.", "What a shell has below the lowest energy that is counted, as in the 2s bands of N, O and F, is left out, so its count can be short.", "Energies are from the valence-band top, and states are counted down to −12 eV, or −17 for K 3p and Sn 5s. A shell may have gaps between its marks, so its centre is a mean and needn't be a level. Weight in a distant band can pull a mark far out, and the centre too.", "The shares of the highest filled and the lowest empty state are means over any states that are degenerate with them. Those within 0.3 eV can differ, since a flatter band nearby can outweigh that state.", "The rest of the states lies in shells that aren't named, such as most elements' outer s, or in no orbital, as between the atoms. Most metals' empty p shells aren't projected on, so their neighbours' counts and shares take in part of that weight.", "These states are calculated without spin–orbit coupling, which would split Sn 5p.", "The remaining notes are on the crystal's structure and ground state.", "The gap in r²SCAN is typically 20 to 30% too narrow, by our tests."], "structure": {"origin_choice": 2, "cell": {"a": 5.865, "b": 7.889, "c": 6.126}, "sites": [["K", "4e", 0.25, 0.5131, 0.2407], ["Ti", "2a", 0.25, 0.25, 0.6462], ["Sn", "2b", 0.25, 0.75, 0.7705], ["O", "4e", 0.25, 0.0555, 0.7976], ["O", "4f", 0.5028, 0.25, 0.4662]], "relaxed_in": "r²SCAN", "starting_structure": "a calculated one from the Alexandria database"}, "values": {"filled_shells": {"K 3p": {"electrons_per_atom": 6.0, "centre_eV": -12.94, "lower_mark_eV": -13.1, "upper_mark_eV": -12.9}, "Ti 3d": {"electrons_per_atom": 2.1, "centre_eV": -3.27, "lower_mark_eV": -4.5, "upper_mark_eV": -1.6}, "Sn 5s": {"electrons_per_atom": 1.4, "centre_eV": -4.24, "lower_mark_eV": -6.7, "upper_mark_eV": -0.3}, "Sn 5p": {"electrons_per_atom": 1.2, "centre_eV": -2.96, "lower_mark_eV": -4.2, "upper_mark_eV": -0.3}, "O 2p": {"electrons_per_atom": 5.0, "centre_eV": -2.72, "lower_mark_eV": -4.5, "upper_mark_eV": -1.4}}, "shares_within_0.3_eV_of_the_valence_band_top_percent": {"O 2p": 42, "Sn 5s": 28, "Sn 5p": 17, "Ti 3d": 5, "the rest": 8}, "shares_within_0.3_eV_of_the_conduction_band_bottom_percent": {"Sn 5p": 40, "Ti 3d": 29, "O 2p": 4, "the rest": 27}, "shares_of_the_highest_filled_state_percent": {"O 2p": 45, "Sn 5s": 30, "Sn 5p": 19, "the rest": 7}, "shares_of_the_lowest_empty_state_percent": {"Sn 5p": 39, "Ti 3d": 28, "O 2p": 2, "the rest": 31}}, "ground_state": {"method": "r²SCAN", "program": "our DFT code", "energy_above_hull_meV_per_atom": 52, "magnetic_order": "none"}, "notes_on_the_results": {"notes": ["The highest energy at which K 3p holds most of the states is −12.80 eV, and the next band begins 5.95 eV above that."]}, "run_times": {"this_property": ["Our DFT code, r²SCAN single point with density of states (16 atoms, 80 k-points, 630-point k-mesh for the density of states): 18 s on 16 vCPUs (AMD EPYC)."]}}